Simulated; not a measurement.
{"formula": "NiPt2O6", "space_group": "P-31m", "property": "band gap", "method": {"name": "HSE06, without phonons or spin–orbit coupling", "program": "dft", "known_error": "In our tests HSE06 and r²SCAN disagreed on which magnets are half-metals, as on Co₂MnSi and Co₂FeSi, and we have no test of one spin's gap against measurement."}, "notes": ["HSE06 exaggerates a metal's splitting of the spins, and can make a half-metal of one that really has no such gap, or no moments.", "The calculation keeps the crystal's symmetry, so it could miss a gap that needs orbitals or charges to order, or atoms to pair.", "Spin–orbit coupling, which is left out, can open a gap in a partly filled 4d or 5d shell.", "The remaining notes are on the crystal's structure and ground state.", "r²SCAN+U can choose the wrong magnetic order, or give one to a crystal that really has none."], "caution": "The crystal's structure or ground state is in some doubt; see the notes after the results.", "structure": {"cell": {"a": 5.139, "c": 4.208}, "sites": [["Ni", "1a", 0, 0, 0], ["Pt", "2d", "1/3", "2/3", 0.5], ["O", "6k", 0.346, 0, 0.2518]], "relaxed_in": "r²SCAN+U (U = 2.4 eV on Ni)", "starting_structure": "a calculated one from the Alexandria database"}, "values": {"band_gap_eV": 0.0, "gap_of_one_spin_eV": 3.32, "sizes_of_the_largest_moments_within_atomic_spheres_μB": {"Ni": 1.76, "O": 0.28, "Pt": 0.21}}, "ground_state": {"method": "r²SCAN+U", "program": "dft", "energy_above_hull_meV_per_atom": 77, "band_gap_eV": 0.0, "band_gap_with_spin_orbit_eV": 0.0, "magnetic_order": "ferromagnetic"}, "notes_on_the_results": {"notes": ["It is a half-metal in HSE06: the majority spin has a gap of 3.32 eV, with the Fermi level about 0.8 eV above the gap's lower edge.", "In r²SCAN+U it is a half-metal too.", "The remaining notes are on the crystal's structure and ground state.", "The Ni ions lie on a symmetry axis and, by a rough count from the net moment, may have their d level partly filled. Uniform strains that split it led to no clearly lower state, but no run started from a Jahn–Teller distortion that alternates from ion to ion. So r²SCAN+U could have missed a gap that needs such a distortion, or an order of the orbitals or charges.", "The crystal comes out as a metal with its U, which suits insulators: a U favours moments, and an order of charges or orbitals that would open a gap can be missed.", "Spin–orbit coupling takes the ground state's density of states at the Fermi level from 0.32 to 0.40 per eV per atom."]}, "run_times": {"this_property": ["HSE06 single point with band energies, 2 runs (9 atoms, 162 k-points, bands at 10 k-points, spin-polarised): 3.4 to 3.8 min each on 16 vCPUs (AMD EPYC).", "PBEsol+U single point, 2 runs (9 atoms, 36 k-points, spin-polarised): 6 to 7 s each on 4 vCPUs (AMD EPYC).", "PBEsol+U search for the lowest filling of the orbitals (9 atoms, 36 k-points, spin-polarised, light settings): 9 s on 4 vCPUs (AMD EPYC).", "Together these used 1.9 vCPU-hours."]}}